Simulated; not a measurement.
{"formula": "YMg3Pt", "space_group": "P2_1/m", "property": "Bader charges", "method": {"name": "r²SCAN, with Bader's analysis of the density", "program": "our DFT code", "known_error": "In our tests on over 100 crystals, our DFT code's and VASP's mean charges of an element differed by 0.01 e in the median, and by about 0.3 e at most, in perchlorates, where our DFT code's match a calculation with all the electrons."}, "notes": ["Sites are numbered by element in the order of the structure's list, and are given only where an element's atoms differ by 0.05 e or more.", "A Bader charge is not an oxidation state: in a salt it's usually smaller, and in an alloy it also counts how the atoms share the space.", "Our own script averages the atoms' charges, and gives any maximum of the density on a bond between two like atoms of a non-metal or metalloid to those atoms.", "Electrons between the atoms, as in an electride, count as an atom's unless the density has a maximum there.", "The values leave out spin–orbit coupling."], "structure": {"cell": {"a": 5.437, "b": 5.8, "c": 7.372, "beta": 107.32}, "sites": [["Y", "2e", 0.1103, 0.25, 0.399], ["Mg", "2e", 0.0239, 0.25, 0.897], ["Mg", "4f", 0.4939, 0.5009, 0.7938], ["Pt", "2e", 0.6786, 0.25, 0.5366]], "relaxed_in": "r²SCAN", "starting_structure": "a calculated one from the Alexandria database"}, "values": {"mean_charges_e": {"Y": 1.58, "Mg": 0.74, "Pt": -3.8}, "charges_of_unlike_sites_e": {"Mg1": 0.44, "Mg2": 0.89}, "mean_basin_volumes_Å3": {"Y": 17.7, "Mg": 15.6, "Pt": 46.5}}, "ground_state": {"method": "r²SCAN", "program": "our DFT code", "energy_above_hull_meV_per_atom": 41, "magnetic_order": "none"}, "run_times": {"this_property": ["Our DFT code, r²SCAN single point with Bader charges (10 atoms, 420 k-points): 21 s on 16 vCPUs (AMD EPYC)."]}}